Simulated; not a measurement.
{"formula": "CaLaMgIn", "space_group": "F-43m", "property": "orbital make-up of the electronic states", "method": {"name": "r²SCAN, with Löwdin's projections of the states", "program": "our DFT code", "known_error": "In our tests on 61 crystals, our DFT code and VASP agreed within 0.05 eV on a centre and 1 point on a share nine times in ten, but another choice of orbitals often changes a share by 10 to 60% of itself, and typically moves a centre by 0.1 eV, or by 0.3 for an early metal's d and 0.7 for a metal's p."}, "notes": ["Our DFT code projects the states on free atoms' orbitals, made orthogonal by Löwdin's method, and our own script averages over energy, so counts and shares are approximate.", "A shell's centre is the mean energy of the middle 80% of its filled states, over all its element's atoms, and its marks are the means around their 10% and 90% points. Its count includes its share of the bonds, so a formally empty shell has one too.", "Energies are from the Fermi level, and states are counted down to −12 eV, or −17 for La 5d, In 5s and In 5p. A shell may have gaps between its marks, so its centre is a mean and needn't be a level. Weight in a distant band can pull a mark far out, and the centre too.", "Densities of states are of both spins, and are converged to about 5%, except beside narrow peaks and in dips. Those at the Fermi level are averaged over about 0.1 eV, so beside a steep edge they take in its tail.", "The rest of the states lies in shells that aren't named, such as most elements' outer s, or in no orbital, as between the atoms. Most metals' empty p shells aren't projected on, so their neighbours' counts and shares take in part of that weight.", "The empty d shell of Ca is projected on for the shares, and not for the counts.", "The d shells of Ca and La are wide enough to take in part of the neighbours' states, so their weight in the filled states and at the Fermi level can be too high.", "The f shell of La is empty in the free atom, so its count is mixed in from other states, and its weight in the filled states and at the Fermi level depends much on the projection.", "These states are calculated without spin–orbit coupling, which would split In 5p."], "values": {"filled_shells": {"La 5d": {"electrons_per_atom": 2.7, "centre_eV": -1.61, "lower_mark_eV": -4.1, "upper_mark_eV": -0.4}, "La 4f": {"electrons_per_atom": 0.1, "centre_eV": -0.82, "lower_mark_eV": -2.2, "upper_mark_eV": -0.2}, "In 5s": {"electrons_per_atom": 1.4, "centre_eV": -5.46, "lower_mark_eV": -6.1, "upper_mark_eV": -3.8}, "In 5p": {"electrons_per_atom": 2.9, "centre_eV": -1.5, "lower_mark_eV": -3.2, "upper_mark_eV": -0.6}}, "states_at_the_fermi_level_per_eV_per_atom": 0.41, "mean_states_per_eV_per_atom_in_ranges_from_the_fermi_level": {"−1.5 to 0 eV": 0.68, "−0.3 to 0 eV": 0.35, "0 to 0.3 eV": 0.67, "0 to 1.5 eV": 1.03}, "shares_at_the_fermi_level_percent": {"La 5d": 46, "Ca 3d": 24, "In 5p": 8, "La 4f": 5, "In 5s": 1, "the rest": 16}, "states_at_the_fermi_level_per_eV_per_atom_of_its_element": {"Ca 3d": 0.39, "La 5d": 0.76, "La 4f": 0.082, "In 5s": 0.02, "In 5p": 0.13}}, "structure": {"cell": {"a": 7.837}, "sites": [["Ca", "4a", 0, 0, 0], ["La", "4b", 0.5, 0.5, 0.5], ["Mg", "4c", 0.25, 0.25, 0.25], ["In", "4d", 0.75, 0.75, 0.75]], "relaxed_in": "r²SCAN", "starting_structure": "a calculated one from the Alexandria database"}, "ground_state": {"method": "r²SCAN", "program": "our DFT code", "energy_above_hull_meV_per_atom": 35, "magnetic_order": "none"}, "notes_on_the_results": {"notes": ["Within 1.5 eV of the Fermi level the density of states, per eV and atom and averaged over about 0.1 eV, is highest (3.00) at the upper end of that range. Within 1.5 eV of the Fermi level it is lowest (0.34) at −0.15 eV."]}, "run_times": {"this_property": ["Our DFT code, r²SCAN single point with density of states, 2 runs (4 atoms, 8×8×8 k-mesh, 15×15×15 k-mesh for the density of states): 20 to 25 s each on 4 vCPUs (AMD EPYC).", "Of these, the runs added for the analysis of the shells (methods run: r²SCAN) used 1.7 vCPU-minutes.", "Of these, the runs added for the analysis of the Fermi level (methods run: r²SCAN) used 80 vCPU-seconds.", "A calculation may also rest on runs that weren't added for it."]}}